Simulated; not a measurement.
{"formula": "CuC6O4N8H4", "space_group": "P-1", "property": "lattice thermal conductivity", "of": {"temperature_K": 600}, "method": {"name": "the phonons' Boltzmann equation with three-phonon, four-phonon and isotope scattering but none by spins, and wave-like tunnelling between branches, on forces from r²SCAN+rVV10", "program": "The DFT code, phono3py 4.13 and FourPhonon 1.3, with our own scripts for the force constants", "known_error": "In our tests near 300 K, some in PBEsol, crystals that were too anharmonic for this method or had imaginary modes came out at 0.3 to 4 times the measured value."}, "notes": ["The forces are those of the antiferromagnetic state that was calculated, at 0 K. Heat that the spins carry is left out, and so is their scattering of phonons. That scattering would lower the lattice's part, above all where the spins are disordered. In our test at 300 K, MnF₂, MnO and MnTe, and NiO and Fe₂O₃ with a U, came out at 0.7 to 1.4 times their measured conductivities, but Cr₂O₃ at 3.4 times.", "An element's sites are numbered in the order in which the structure lists them.", "Wavevectors q are in the reciprocal axes of the conventional cell.", "The remaining notes are on the crystal's structure and ground state.", "Without a U, the gap in r²SCAN+rVV10 of a compound with moments on an open d shell can be several times too narrow.", "r²SCAN+rVV10 can choose the wrong magnetic order, or give one to a crystal that really has none."], "caution": "Some of these results are doubtful; see the notes after them.", "structure": {"cell": {"a": 6.283, "b": 6.791, "c": 6.766, "alpha": 111.32, "beta": 102.53, "gamma": 104.42}, "sites": [["Cu", "1a", 0, 0, 0], ["C", "2i", 0.1714, 0.4228, 0.9679], ["C", "2i", 0.1738, 0.6256, 0.9633], ["C", "2i", 0.2136, 0.867, 0.6295], ["O", "2i", 0.3999, 0.3163, 0.5746], ["O", "2i", 0.4053, 0.169, 0.2316], ["N", "2i", 0.0018, 0.7012, 0.995], ["N", "2i", 0.1218, 0.9454, 0.7534], ["N", "2i", 0.2982, 0.7786, 0.4745], ["N", "2i", 0.4926, 0.236, 0.44], ["H", "2i", 0.3082, 0.3584, 0.939], ["H", "2i", 0.316, 0.7276, 0.9355]], "relaxed_in": "r²SCAN+rVV10", "starting_structure": "a measured one from the Crystallography Open Database"}, "values": {"conductivity_W_per_m_K": null}, "ground_state": {"method": "r²SCAN+rVV10", "program": "dft", "energy_above_hull_meV_per_atom": 574, "magnetic_order": "antiferromagnetic"}, "notes_on_the_results": {"notes": ["The conductivity isn't settled, since the calculation gives its phonons a mean width of 35.9% of their frequencies, counting none as over 100%, which is too wide for the method, whose limit is 8%. That width may be the method's error, since the crystal has stiff bonds, with phonons up to 3233 cm⁻¹, and where such bonds swing, as in a molecular ion, this method can overstate four-phonon scattering. Without four-phonon scattering, whose calculated rates are unsure once they are so high, the mean width would be 4.6%. The fitted force constants give no imaginary phonon.", "Much of the heat would pass by tunnelling between modes, which this method overestimates in a crystal of weakly bound layers, chains or molecules. The solution itself came to 1.29 W/(m K), as a mean over directions. That and the figures below may be far off, and count as no values. In our tests, crystals that were too anharmonic mostly came out at 0.4 to 0.9 times their measured conductivities, but CuI at 4 times. The force constants were fitted to the forces in 70 randomly displaced supercells, with Born charges found by perturbation theory with PBEsol+U, on the crystal as relaxed in that, with a U of 7 eV on Cu.", "By direction, the solution came to 1.80 W/(m K) along a, 1.10 along b and 1.32 along c, and its principal values are 0.73, 1.02 and 2.12. The lowest lies 36° from the normal to a and b. The lowest isn't settled, since much of it is tunnelling between modes, which this method overestimates across weakly bound layers or chains.", "The heat capacity is 2.77 MJ/(m³ K). In displacements as large as classical thermal motion's, the cubic forces are 18% of the harmonic ones. The strongest bonds set that figure, which says little of a loosely held atom. Over all the modes, most of which carry little heat, the phonons' widths are on average 35.9% of their frequencies, and would be 4.6% without four-phonon scattering. Four-phonon collisions make 67% of the scattering of those that carry the heat.", "Half of the heat is carried by phonons below 44 cm⁻¹, and nine tenths below 252, in a spectrum that reaches 3233 and whose widest gap runs from 2286 to 3188. Half is carried by free paths of over 1.4 nm, in modes that hold 0.69% of the heat capacity. Half is carried by phonons that are faster than 2.3 km/s, and half by those that live longer than 0.59 ps. These medians follow whichever modes still carry the heat, so more scattering can raise them.", "By frequency, in steps of 50 cm⁻¹ from zero, the shares of the heat are 57, 22, 5, 3, 3, 3, 2, 0, 0 and 2%, with 3% above 500. By branch, counted from the lowest at each wavevector, the first 6 carry 28, 25, 18, 7, 1 and 1%, and the other 63 together 21%.", "These are the 8 modes with the largest shares of the heat on this mesh of 343 wavevectors, each with its number of equivalent wavevectors, its frequency, speed and lifetime, and their joint share: branch 3 at q = (1/7, 0, 0), ×2, 33 cm⁻¹, 4.1 km/s, 1.5 ps, 3.1%; branch 3 at q = (0, 0, 1/7), ×2, 33 cm⁻¹, 3.9 km/s, 1.7 ps, 3.0%; branch 2 at q = (0, 1/7, −1/7), ×2, 23 cm⁻¹, 3.1 km/s, 2.4 ps, 2.9%; branch 2 at q = (0, 0, 1/7), ×2, 19 cm⁻¹, 2.6 km/s, 3.2 ps, 2.6%; branch 1 at q = (0, 1/7, 0), ×2, 16 cm⁻¹, 2.1 km/s, 4.6 ps, 2.4%; branch 1 at q = (1/7, 0, 0), ×2, 16 cm⁻¹, 2.0 km/s, 4.0 ps, 2.0%; branch 2 at q = (0, 1/7, 0), ×2, 18 cm⁻¹, 3.0 km/s, 1.6 ps, 1.7%; branch 1 at q = (0, 0, 1/7), ×2, 11 cm⁻¹, 1.6 km/s, 5.3 ps, 1.7%. The modes nearest Γ also stand for the longer waves that the mesh misses, so their shares, and those of the lowest frequencies, depend on the mesh. The four-phonon rates are sampled at random, so the lifetime and share of a mode that is scattered mostly that way can be far off.", "It would be 39% higher without four-phonon scattering, the same with one isotope of each element, and the same by relaxation times, which treat every collision as resisting the flow. Tunnelling between modes gives 89% of it, or 1.1 W/(m K), which is left out of the shares of the heat above. In grains of 100 nm, whose walls scatter every phonon, it is 1.29 W/(m K), or 100% as much. That includes 1.1 W/(m K) of tunnelling, which was calculated again with the walls' scattering added to the modes' widths. Of the heat in those grains, tunnelling aside, half is carried below 44 cm⁻¹ and nine tenths below 257, and the lowest three branches carry 69%. Tunnelling isn't calculated again for the mean values without four-phonon scattering and with one isotope of each element, but is held at 1.1 W/(m K).", "By the fitted force constants, the lowest optical mode at Γ is 74 cm⁻¹, moving the atoms mostly along b, with 41% of its kinetic energy on N (18% on N3 and 11% on N4), 31% on O (30% on O1), 16% on Cu and 10% on C; and the lowest mode of the waves that double the cell, at q = (0, 0, 1/2), is 32 cm⁻¹, moving the atoms mostly along b, with 33% of its kinetic energy on Cu, 28% on N (14% on N1 and 14% on N2) and 27% on C (12% on C2 and 12% on C1). Under 40 cm⁻¹ the fit can be off by tens of cm⁻¹, and can hide a weak instability. A mode can be low because its atoms are heavy, so these shares needn't show which atom is held most loosely.", "At 600 K its phonons are strongly damped. Heat then also shifts their frequencies, which is left out, and can change the value by a third or more. The widths and the four-phonon share may be too high, and the conductivity too low, since the crystal has stiff bonds, with phonons up to 3233 cm⁻¹, and where such bonds swing, as in a molecular ion, this method can overstate four-phonon scattering. Hydrogen's zero-point motion is large, and its effect on the force constants is left out. In our test, r²SCAN gave LiH 1.5 times its measured conductivity, and NaH 3 times a pressed pellet's.", "A separate calculation of its harmonic spectrum, by frozen waves, found no imaginary mode at its own wavevectors."]}, "run_times": {"this_property": ["Drawing of randomly displaced supercells: 7 s on 4 vCPUs (AMD EPYC).", "r²SCAN+rVV10 single point, 74 runs (spin-polarised): from 32 s (138 atoms, 6 k-points) to 2.2 min (230 atoms, 8 k-points) on 16 vCPUs (AMD EPYC), summing to 76 min.", "PBEsol+U single point, 2 runs (46 atoms, 24 k-points, spin-polarised): 10 to 13 s each on 16 vCPUs (AMD EPYC).", "PBEsol+U search for the lowest filling of the orbitals (46 atoms, 9 k-points, spin-polarised, light settings): 24 s on 4 vCPUs (AMD EPYC).", "PBEsol+U relaxation, 2 runs (46 atoms, spin-polarised): 44 s (80 k-points, 2 steps) and 46 s (24 k-points, 15 steps) on 16 vCPUs (AMD EPYC).", "PBEsol+U single point with band energies, 3 runs (46 atoms, 80 k-points, spin-polarised): from 32 s (bands at 15 k-points) to 56 s (bands at 110 k-points) on 16 vCPUs (AMD EPYC), summing to 2.3 min.", "PBEsol+U DFPT permittivity and Born charges with their ground state (46 atoms, 32 k-points, further k-points of its own for the field's response, spin-polarised): 2.4 min on 16 vCPUs (AMD EPYC).", "phono3py and FourPhonon, phonon Boltzmann transport with three-phonon scattering and randomly sampled four-phonon processes, after a fit of force constants to given forces (23 atoms, 343 three-phonon q-points): 18 min on 16 vCPUs (AMD EPYC).", "Together these used 27 vCPU-hours."]}}